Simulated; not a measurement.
{"formula": "Pd2As", "space_group": "P-62m", "property": "Bader charges", "method": {"name": "r²SCAN, with Bader's analysis of the density", "program": "our DFT code", "known_error": "In our tests on over 100 crystals, our DFT code's and VASP's mean charges of an element differed by 0.01 e in the median, and by about 0.3 e at most, in perchlorates, where our DFT code's match a calculation with all the electrons."}, "notes": ["Sites are numbered by element in the order of the structure's list, and are given only where an element's atoms differ by 0.05 e or more.", "A Bader charge is not an oxidation state: in a salt it's usually smaller, and in an alloy it also counts how the atoms share the space.", "Our own script averages the atoms' charges, and gives any maximum of the density on a bond between two like atoms of a non-metal or metalloid to those atoms.", "Electrons between the atoms, as in an electride, count as an atom's unless the density has a maximum there.", "The remaining notes are on the crystal's structure and ground state.", "A real form can lie above another if it is made at high pressure or temperature. DFT can also misrank two forms, as r²SCAN puts rutile above anatase, and hcp Co above bcc."], "caution": "The crystal's structure or ground state is in some doubt; see the notes after the results.", "structure": {"cell": {"a": 6.662, "c": 3.663}, "sites": [["Pd", "3f", 0.3943, 0, 0], ["Pd", "3g", 0.7352, 0, 0.5], ["As", "1a", 0, 0, 0], ["As", "2d", "1/3", "2/3", 0.5]], "relaxed_in": "r²SCAN", "starting_structure": "a calculated one from the Materials Project"}, "values": {"mean_charges_e": {"Pd": -0.03, "As": 0.07}, "charges_of_unlike_sites_e": {"Pd1": 0.01, "Pd2": -0.08, "As1": 0.1, "As2": 0.05}, "mean_basin_volumes_Å3": {"Pd": 15.9, "As": 15.1}}, "ground_state": {"method": "r²SCAN", "program": "our DFT code", "energy_above_hull_meV_per_atom": 14, "magnetic_order": "none"}, "notes_on_the_results": {"notes": ["The remaining notes are on the crystal's structure and ground state.", "Another structure of this formula, a measured one (COD 9012381) in space group Cmc2_1, lies 12 meV per atom below the crystal."]}, "run_times": {"this_property": ["Our DFT code, r²SCAN single point with Bader charges (9 atoms, 896 k-points): 33 s on 4 vCPUs (AMD EPYC)."]}}